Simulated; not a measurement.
{"what": "The passage of one Zn atom through monolayer 1T-ZrS₂ with one S vacancy in the upper face.", "series": ["Metals through monolayer 1T-ZrS₂ with one S vacancy in the upper face (the metal changes)", "Zn through openings in monolayer 1T-ZrS₂ (the opening changes)", "Zn through sheets with one chalcogen vacancy in the upper face (the sheet changes)"], "method": "Plane-wave PAW DFT in our DFT code, with a smooth cutoff about 360 eV, Gaussian smearing of 0.01 eV, a dipole correction and a search for lower electronic states at each minimum and top. Structures, and every value that names no other method, are from r²SCAN+rVV10 on Γ alone, at its own lattice constant. The values of HSE06+rVV10, rev-vdW-DF2, RPBE are single points at those structures, and not their own minima or saddles. HSE06's rVV10 has our DFT code's own fitted damping. RPBE has no dispersion. Each value under energies includes the change that r²SCAN+rVV10 gave on a Γ-centred 3×3 k-mesh. The periodic cell is neutral, with one guest, and the sheet free-standing, with no substrate, metal film or field. Energies are static, with no zero-point or thermal terms, and with collinear spin and no spin–orbit coupling.", "search": "The learned potential PET-MAD-S 1.6 proposed the structures: it dropped the atom on up to ten spots of each face (or of one, where they're alike) and put it at 16 random places in the sheet, all within 2.7 Å of the defect's middle, and relaxed 11 ways through, of which 1 had its minima relaxed in DFT. The minima and tops given here were then relaxed in r²SCAN+rVV10, with every atom free and the cell fixed, the tops by a climbing elastic band. The atom was also dropped into the widest channel in r²SCAN+rVV10 itself. The path is the lowest over all those hops, which may be joined through copies by symmetry. Hops that looked far lower than the highest weren't climbed. No path was tried on which the atom stays behind in place of one of the sheet's, so a lower route may exist.", "lab_check": "The barriers are unchecked, as we found no measured one for a metal's passage through a known opening. Against related measurements, mostly on supported sheets or bulk crystals, r²SCAN+rVV10 missed two of our marks. Taking a top under the free atom's energy plus 0.3 eV as passable, it gave 4 of 5 reported outcomes (3 of them inferred with DFT's help), but not the only one that was blocked, Au at bilayer silica. For K on graphene it gave a binding 46% (0.46 eV) stronger, and a height just over 7% lower, than those on graphite, against marks of 25% and 7%. It met our marks on 6 bond lengths in graphene's holes (1.2% off on average; 4 are EXAFS fits of N-doped carbon powders) and on adatoms' sites and magnetism (5 of 6 right, but not Co's site).", "known_errors": "The search can miss a lower path or minimum. A second one, with other random starts and twice the effort, moved 5 of 58 random cases' barriers by over 0.1 eV: one down by 0.4 eV (53%), and four up by 8 to 14%. Another learned potential led DFT to a barrier over 0.1 eV lower in 2 of 27 (by 4 to 5%), and to such a deeper minimum in 1 of 28 (by 7% of its binding). Cells about twice as large moved 10 barriers by 0.05 eV on average (1.5% of their mean, but 45% of the smallest), and their binding energies by up to 7%, though the cases that depend most on the k-mesh weren't among them. In 4 cases VASP, on the same structures, differed by up to 0.02 eV in the barrier (at most 8%) and up to 0.13 eV in the binding energy (29% of that one).", "definitions": "A minimum counts if the guest has pulled none of the sheet's atoms from its place and lies within 3.5 Å of the defect's axis, or else only where no other was found. A landing is the lowest such one that an atom dropped from that side relaxed into, which can lie within the sheet, or at which the proposed paths stopped at over 1.9 Å from the middle on that side, if the way from there has the same top. A barrier is the path's top over that landing, so it leaves out the energy to get away again afterwards. The binding energy is the free atom's and the empty sheet's, less that of the deepest minimum that counts, which needn't lie on the path. A height is over the sheet's middle plane, as that lies about the atom. The solid metal is hcp Zn.", "empty_sheet": {"cell": "Zr16S31", "unstrained_lattice_constant_A": 3.678, "faces_are_alike": false, "widest_straight_channel_radius_to_the_nuclei_A": 2.06, "cell_moment_muB": {"r²SCAN+rVV10": 0.0, "HSE06+rVV10": 0.0, "rev-vdW-DF2": 0.0, "RPBE": 0.0}, "highest_filled_and_lowest_empty_level_from_the_upper_vacuum_eV": {"r²SCAN+rVV10": [-5.3, -5.15], "HSE06+rVV10": [-5.33, -5.0]}, "about": "This is the lowest form that was found from starts near the plain cut. One whose atoms have hopped to other sites could be lower.", "largest_move_as_the_opening_relaxed_A": 0.44}, "free_atom_moment_muB": {"r²SCAN+rVV10": 0.0, "HSE06+rVV10": 0.0, "rev-vdW-DF2": 0.0, "RPBE": 0.0}, "outcome": "In r²SCAN+rVV10 the cell's moment is 2 μB at the upper landing and 0 at the top, so the barrier assumes that the spin changes freely on the way.", "energies": {"barrier_from_above_eV": {"r²SCAN+rVV10": 1.64, "HSE06+rVV10": 1.86, "rev-vdW-DF2": 1.85, "RPBE": 2.05}, "barrier_from_below_eV": {"r²SCAN+rVV10": 0.53, "HSE06+rVV10": 0.52, "rev-vdW-DF2": 0.58, "RPBE": 0.93}, "binding_energy_eV": {"r²SCAN+rVV10": 1.08, "HSE06+rVV10": 1.08, "rev-vdW-DF2": 0.87, "RPBE": 0.39}, "top_over_the_free_atom_eV": {"r²SCAN+rVV10": 0.56, "HSE06+rVV10": 0.78, "rev-vdW-DF2": 0.98, "RPBE": 1.65}, "deepest_minimum_over_the_solid_metal_eV": {"r²SCAN+rVV10": 0.6}, "top_over_the_solid_metal_eV": {"r²SCAN+rVV10": 2.25}, "deepest_minimum_over_an_adatom_on_the_perfect_sheet_eV": {"r²SCAN+rVV10": -0.75, "HSE06+rVV10": -1.01, "rev-vdW-DF2": -0.92, "RPBE": -0.79}, "top_over_an_adatom_on_the_perfect_sheet_eV": {"r²SCAN+rVV10": 0.89, "HSE06+rVV10": 0.86, "rev-vdW-DF2": 0.93, "RPBE": 1.26}}, "agreement": {"barrier_from_above": "The 4 functionals span 0.41 eV (25% of r²SCAN+rVV10's value), and agree on the sign.", "binding_energy": "The 4 functionals span 0.69 eV (64% of r²SCAN+rVV10's value), and agree on the sign.", "top_over_the_free_atom": "The 4 functionals span 1.09 eV (195% of r²SCAN+rVV10's value), and agree on the sign."}, "rates": {"about": "log₁₀ of the passages a second of an atom at the upper landing, by Arrhenius's law with an assumed, and not calculated, attempt frequency of 10¹³ per second. It leaves out getting away on the far side, and the atom's leaving by easier ways.", "at_100_C": {"r²SCAN+rVV10": -9.1, "HSE06+rVV10": -12.1, "rev-vdW-DF2": -12.0, "RPBE": -14.7, "spread_in_decades": 5.5}, "at_400_C": {"r²SCAN+rVV10": 0.7, "HSE06+rVV10": -0.9, "rev-vdW-DF2": -0.9, "RPBE": -2.3, "spread_in_decades": 3.1}}, "landing_from_above": {"height_A": 1.79, "nearest_neighbours_A": {"Zr": [3.07, 3.07, 3.08]}, "guest_hirshfeld_moment_muB": 0.0, "guest_bader_charge_e": 0.1, "largest_move_of_a_sheet_atom_A": 0.12, "cell_moment_muB": {"r²SCAN+rVV10": 2.0, "HSE06+rVV10": 2.0, "rev-vdW-DF2": 2.0, "RPBE": 2.0}, "about_the_moments": "On the finer k-mesh r²SCAN+rVV10 gives the cell 1.77 μB, so these moments, and the splitting of any levels, come partly from the coarser one.", "highest_filled_and_lowest_empty_level_from_the_upper_vacuum_eV": {"r²SCAN+rVV10": [-5.08, -4.99], "HSE06+rVV10": [-5.09, -4.82]}}, "landing_from_below": {"height_A": -2.15, "nearest_neighbours_A": {"S": [2.22, 2.22, 2.22]}, "guest_hirshfeld_moment_muB": 0.0, "guest_bader_charge_e": 0.93, "largest_move_of_a_sheet_atom_A": 0.13, "cell_moment_muB": {"r²SCAN+rVV10": 2.0, "HSE06+rVV10": 2.0, "rev-vdW-DF2": 2.0, "RPBE": 2.0}, "about_the_moments": "On the finer k-mesh r²SCAN+rVV10 gives the cell 0.67 μB, so these moments, and the splitting of any levels, come partly from the coarser one.", "highest_filled_and_lowest_empty_level_from_the_upper_vacuum_eV": {"r²SCAN+rVV10": [-5.3, -5.13], "HSE06+rVV10": [-5.32, -4.98]}}, "top_of_the_path": {"height_A": -0.28, "nearest_neighbours_A": {"S": [2.4, 2.4, 2.4], "Zr": [2.56, 2.56, 2.56]}, "guest_hirshfeld_moment_muB": 0.0, "guest_bader_charge_e": -0.02, "largest_move_of_a_sheet_atom_A": 0.2, "cell_moment_muB": {"r²SCAN+rVV10": 0.0, "HSE06+rVV10": 0.0, "rev-vdW-DF2": 0.0, "RPBE": 0.0}, "highest_filled_and_lowest_empty_level_from_the_upper_vacuum_eV": {"r²SCAN+rVV10": [-5.42, -5.25], "HSE06+rVV10": [-5.46, -5.09]}, "energy_of_bending_the_sheet_alone_eV": 0.73}, "path": {"about": "From above to below, in r²SCAN+rVV10, without the finer mesh. Energies count from the landing from above, and the images' include the smearing's entropy.", "steps": [{"minimum_eV": 0.0, "height_A": 1.79, "nearest_neighbours_A": {"Zr": [3.07, 3.07, 3.08]}}, {"hop": "climbed", "top_eV": 1.66, "images_height_A": [1.79, 1.8, 0.38, -0.28, -0.94, -1.65, -2.15], "images_eV": [0.0, 0.0, 1.36, 1.66, 1.43, 1.22, 1.0], "images_cell_moment_muB": [2.0, 2.0, 0.0, 0.0, 2.0, 2.0, 2.0]}, {"minimum_eV": 1.0, "height_A": -2.15, "nearest_neighbours_A": {"S": [2.22, 2.22, 2.22]}}], "crosses_this_far_from_the_axis_A": 0.0}, "structures": {"about": "Cartesian positions in Å, from r²SCAN+rVV10, of the guest and of 24 of the sheet's atoms about its way.", "cell": [[14.714, 0.0, 0.0], [-7.357, 12.742, 0.0], [0.0, 0.0, 17.0]], "empty": ["Zr -2.12 1.22 -0.30", "S -1.79 -1.03 -1.42", "S -1.84 3.08 1.37", "S -3.85 2.22 -1.59", "Zr 0.00 -2.44 -0.30", "S 1.75 -3.13 1.37", "S 0.00 -4.44 -1.59", "Zr 2.12 1.22 -0.30", "S 3.59 0.05 1.37", "S 1.79 -1.03 -1.42", "Zr 0.00 4.25 0.01", "S 1.84 3.08 1.37", "S 0.00 2.06 -1.42", "S -1.85 5.32 -1.41", "Zr 3.68 -2.12 0.01", "S 3.68 -4.26 -1.41", "S 5.53 -1.05 -1.41", "S 3.85 2.22 -1.59", "S 1.85 5.32 -1.41", "S -3.59 0.05 1.37", "S -5.53 -1.05 -1.41", "Zr -3.68 -2.12 0.01", "S -1.75 -3.13 1.37", "S -3.68 -4.26 -1.41"], "landing_from_above": ["Zn 0.01 -0.01 1.64", "Zr -2.05 1.18 -0.33", "S -1.82 -1.05 -1.53", "S -1.79 3.05 1.36", "S -3.85 2.22 -1.53", "Zr 0.00 -2.36 -0.34", "S 1.74 -3.08 1.37", "S 0.00 -4.44 -1.53", "Zr 2.05 1.17 -0.33", "S 3.54 0.03 1.37", "S 1.82 -1.05 -1.53", "Zr 0.00 4.27 -0.06", "S 1.79 3.05 1.36", "S 0.00 2.11 -1.53", "S -1.89 5.31 -1.41", "Zr 3.70 -2.14 -0.05", "S 3.66 -4.28 -1.43", "S 5.54 -1.02 -1.42", "S 3.85 2.22 -1.53", "S 1.89 5.31 -1.42", "S -3.54 0.03 1.37", "S -5.54 -1.02 -1.41", "Zr -3.70 -2.14 -0.06", "S -1.74 -3.08 1.36", "S -3.66 -4.28 -1.43"], "landing_from_below": ["Zn 0.00 0.00 -2.26", "Zr -2.17 1.25 -0.21", "S -1.82 -1.05 -1.52", "S -1.80 3.10 1.38", "S -3.84 2.22 -1.56", "Zr 0.00 -2.50 -0.21", "S 1.78 -3.11 1.38", "S 0.00 -4.44 -1.56", "Zr 2.17 1.25 -0.21", "S 3.58 0.01 1.38", "S 1.82 -1.05 -1.52", "Zr 0.00 4.38 0.04", "S 1.80 3.10 1.38", "S 0.00 2.10 -1.52", "S -1.85 5.31 -1.44", "Zr 3.79 -2.19 0.03", "S 3.67 -4.26 -1.44", "S 5.52 -1.05 -1.44", "S 3.84 2.22 -1.56", "S 1.85 5.31 -1.44", "S -3.58 0.01 1.38", "S -5.52 -1.05 -1.44", "Zr -3.79 -2.19 0.04", "S -1.78 -3.11 1.38", "S -3.67 -4.26 -1.44"], "top_of_the_path": ["Zn 0.00 0.00 -0.35", "Zr -2.21 1.28 -0.13", "S -1.83 -1.06 -1.48", "S -1.84 3.17 1.42", "S -3.87 2.24 -1.56", "Zr 0.00 -2.55 -0.15", "S 1.82 -3.17 1.40", "S 0.00 -4.48 -1.57", "Zr 2.21 1.28 -0.13", "S 3.66 0.01 1.41", "S 1.83 -1.06 -1.48", "Zr 0.00 4.27 -0.04", "S 1.84 3.17 1.42", "S 0.00 2.12 -1.48", "S -1.86 5.31 -1.43", "Zr 3.70 -2.14 -0.04", "S 3.67 -4.27 -1.43", "S 5.54 -1.04 -1.43", "S 3.87 2.24 -1.56", "S 1.86 5.31 -1.43", "S -3.66 0.01 1.41", "S -5.54 -1.04 -1.43", "Zr -3.70 -2.14 -0.04", "S -1.82 -3.17 1.40", "S -3.67 -4.27 -1.43"]}, "run_times": ["relaxation with r²SCAN+rVV10 in our DFT code (3 atoms): 7 s on 8 vCPUs (AMD EPYC).", "starting structures, relaxed by the learned potential PET-MAD-S 1.6 (47 atoms): 32 s on 4 vCPUs (AMD EPYC).", "r²SCAN+rVV10 relaxations in our DFT code, with searches for lower electronic states, 21 runs (47 to 48 atoms): 45 to 325 s each on 16 vCPUs (AMD EPYC, Intel Xeon).", "a search for resting places and paths, by the learned potential PET-MAD-S 1.6 (48 atoms): 556 s on 8 vCPUs (AMD EPYC).", "r²SCAN+rVV10 climbing elastic band in our DFT code, with a search for lower electronic states at its top (48 atoms): 1,188 s on 16 vCPUs (Intel Xeon).", "single points in our DFT code, with searches for lower electronic states, by r²SCAN+rVV10, rev-vdW-DF2, RPBE, 5 runs (1 to 48 atoms): 23 to 615 s each on 16 vCPUs (AMD EPYC, Intel Xeon).", "HSE06+rVV10 single point in our DFT code, started from r²SCAN+rVV10's, with searches for lower electronic states, 3 runs (48 atoms): 31 to 40 s each on one H100.", "single points in our DFT code, with searches for lower electronic states, by r²SCAN+rVV10 (47 atoms): 44 s on 16 vCPUs (AMD EPYC).", "HSE06+rVV10 single point in our DFT code, started from r²SCAN+rVV10's, with searches for lower electronic states, 2 runs (1 to 47 atoms): 18 to 27 s each on one H200.", "r²SCAN+rVV10 relaxation of the solid metal in our DFT code (2 atoms): 17 s on 8 vCPUs (AMD EPYC)."]}